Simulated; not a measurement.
{"formula": "Ag3Sb2F18", "space_group": "P2_1/c", "property": "Mössbauer parameters", "of": {"nucleus": "121Sb"}, "method": {"name": "r²SCAN+rVV10", "program": "dft", "known_error": "In our tests its isomer shifts missed 16 measured ones by 0.5 mm/s on average, and its quadrupole couplings missed 83 measured ones of various elements, three of them Sb's, by 10% in the median."}, "notes": ["The parameters are for atoms at rest. Velocities are for the γ ray of 37.13 keV. The coupling is eQVzz, for the ground level's tabulated quadrupole moment Q of −543 mb (Stone, IAEA, INDC(NDS)-0833, 2021).", "The hyperfine field rests on the calculated magnetic order, leaves out its orbital and dipolar parts, and isn't given as a value. At Sb in Pd₂MnSb it was 15% too large (Phys. Rev. C 13, OSTI 7362589).", "The isomer shift is against InSb, from the density at the nucleus by a straight line that is fitted to the measured shifts of 16 sites. In our tests that line put InSb itself at +0.47 mm/s, and not at zero. How well it ranks similar crystals hasn't been tested.", "Spin–orbit coupling is left out, which can move the gradients at and beside Sb. In our tests it moved some heavy elements' by next to nothing, and Bi's in Bi₂Se₃ by over half.", "The gradients are those of the magnetic state, whose order, uneven filling of the orbitals or slight distortion can give a site a gradient or an asymmetry that the structure's symmetry forbids.", "The remaining notes are on the crystal's structure and ground state.", "Without a U, the gap in r²SCAN+rVV10 of a compound with moments on an open d shell can be several times too narrow.", "r²SCAN+rVV10 can choose the wrong magnetic order, or give one to a crystal that really has none."], "values": {"sites": {"Sb": {"isomer_shift_mm_per_s": 9.8, "quadrupole_coupling_mm_per_s": -4.39, "Vzz_1e21_V_per_m2": 10.0, "asymmetry": 0.33, "Vzz_axis": "towards a neighbouring F", "contact_hyperfine_field_T": null}}}, "structure": {"cell": {"a": 8.691, "b": 8.309, "c": 9.967, "beta": 120.62}, "sites": [["Ag", "2a", 0, 0, 0], ["Ag", "4e", 0.1766, 0.1686, 0.3694], ["Sb", "4e", 0.3569, 0.6307, 0.2184], ["F", "4e", 0.1066, 0.2103, 0.6889], ["F", "4e", 0.1443, 0.5215, 0.7437], ["F", "4e", 0.1558, 0.6337, 0.2444], ["F", "4e", 0.1945, 0.1365, 0.9865], ["F", "4e", 0.2116, 0.0222, 0.5435], ["F", "4e", 0.2395, 0.7082, 0.5652], ["F", "4e", 0.4461, 0.0486, 0.8481], ["F", "4e", 0.4646, 0.1159, 0.3338], ["F", "4e", 0.4818, 0.7198, 0.8793]], "relaxed_in": "r²SCAN+rVV10", "starting_structure": "a guess, made by putting other elements into another crystal's structure, and relaxing or resizing it with learned potentials"}, "ground_state": {"method": "r²SCAN+rVV10", "program": "dft", "energy_above_hull_meV_per_atom": 0, "magnetic_order": "antiferromagnetic"}, "notes_on_the_results": {"notes": ["At Sb the calculation gives a contact hyperfine field of size 0.2 T.", "By Löwdin's projections, Sb's valence shell holds 0.87 s and 1.45 p electrons, of which the p orbital along the axis of Vzz holds 0.48 electrons, and the two across it 0.48 each on average. These counts move charge from anions to cations, so they compare only between sites with like neighbours, and to about 0.03 electron. In our tests an imbalance of under 0.2 electron followed the gradient poorly. In a few test crystals an s electron was worth about −19 mm/s of shift, and a p electron +1."]}, "run_times": {"this_property": ["r²SCAN+rVV10 single point with electric field gradients (46 atoms, 72 k-points, spin-polarised): 2.1 min on 16 vCPUs (AMD EPYC).", "r²SCAN+rVV10 single point (46 atoms, 72 k-points, spin-polarised): 4.3 min on 16 vCPUs (AMD EPYC).", "Together these used 1.7 vCPU-hours."]}}